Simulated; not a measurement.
{"film": "amorphous InGaZnO₄ (cooled at 270 K/ps)", "defect": "one added H", "method": "Plane-wave PAW DFT in VASP 6.6.1, with the potentials In_d, Ga_d_GW, Zn, O and H, at 450 eV, in a periodic amorphous cell of about 72 metal atoms, made self-consistent at the one k-point (¼, ¼, ¼). Each run begins with a rough one in PBEsol, which in a charged cell gives a BRMIX warning, as it starts from neutral atoms. Every run is a single point at a structure that r²SCAN relaxed in our DFT code, in a cell that a learned potential had quenched. A defect's structure is a minimum from a search about one site. It needn't be the lowest there, nor its charge the stable one. The cell has one defect for about 100 O, and a uniform background cancels any charge. Its O are matched to the perfect film's by the least movement, which also names any vacant site, and a distance from the defect is from the nearest of that site and its H. r²SCAN and LAK are meta-GGAs, and HSE06 is a screened hybrid. A quadrupole coupling, as NMR sees it, is C_Q = eQV_zz/h, where V_zz is the largest principal value in size of the electric field gradient at the nucleus, with the atoms at rest and no spin. η is that tensor's asymmetry, from 0 to 1, and near 1 the sign of C_Q means little. Q is 2.85783 for ²H, −25.58 for ¹⁷O, 772 for ¹¹⁵In, 107 for ⁷¹Ga and 122 for ⁶⁷Zn, in mb (Pyykkö, Mol. Phys. 116, 1328, 2018), the last good to 8%. The cores are frozen, so their polarisation is left out. The atoms described are any H, any hydroxyl's O, the nearest metal to any H on metal and, where electrons are trapped, the nearby metal or pair of metals whose spheres gain most s electrons in r²SCAN. Beside an H, those must also match the metals that hold the electrons in our DFT code. If that leaves no O or no metal, the most changed one is added, which is that within 4 Å whose 1s level the defect moves most, up or down. In, Ga and Zn count as bonded to O within 2.65, 2.35 and 2.5 Å, and to H within 2.45, 2.2 and 2.25, and H to O within 1.3.", "film's_making": "The film is modelled by 8 cubic, periodic and stoichiometric cells of 168 atoms, with no surface and no hydrogen of their own. A learned potential cooled each from a melt, at 270 K/ps from 1,900 to 700 K, at no pressure. r²SCAN relaxed the cells to zero pressure, though a cube keeps a shear stress of about 1 GPa, and aged them: it put a vacancy (neutral, and +2) or a proton at each O, or a hydride beside each metal atom, relaxed, undid that and relaxed again, and kept any form that was over 0.04 eV lower with no O–O or metal–metal bond. A wider search can still find lower ones. A sputtered or ALD film isn't made so, and its structure may differ.", "known_errors": "Against PySCF's r²SCAN with all electrons in 11 small molecules, the gradients at In, Ga and Zn were on average 10 to 12% too small with the usual potentials, and 2 to 4% with semicore ones, which free the next s and p shells. With either they were about 4% too small at O, and 3% too large at H. In four cells of amorphous InGaZnO₄, semicore potentials raised In's by 10%, Ga's by 9% and Zn's by 4%. No value here is corrected for that. In five defects' cells with the usual potentials, a cutoff of 600 eV or four k-points moved an element's in r²SCAN by under 1% on average. No larger cell was tried, and no second code has repeated a film.", "lab_check": "Against seven measured couplings of Zn, Ga and O in crystalline oxides and hydroxides, r²SCAN's median miss was 20%, which misses our bar of 15%, LAK's 20% and HSE06's 18%. r²SCAN's were 20 to 26% too small at three Ga, 43% at the one Zn, and up to 17% too large at three O. With semicore potentials, which we tried afterwards, its median miss was 18%. We found none at In or H, or in a film.", "series": "Quadrupole couplings: added H atoms in amorphous InGaZnO₄ (cooled at 270 K/ps)", "cell": {"name": "cell 1, site 158", "atoms_with_no_defect": "In24 Ga24 Zn24 O96", "side_Å": 13.06, "film's_density_g/cm³": 5.75}, "charge": "+1", "hydrogen_is": "a hydroxyl", "atoms_within_4_Å_of_the_defect_or_described_below,_by_their_numbers_in_this_cell,_xyz_in_Å": "H 168: 0.00 0.00 0.00; O 158: 0.34 0.48 0.78; O 136: -1.56 -0.40 -1.16; Zn 58: -0.58 2.22 0.41; In 3: -0.31 -0.83 2.37; O 93: 0.53 -2.33 1.16; O 151: -0.49 2.26 -1.56; Zn 67: 2.14 -1.83 0.26; In 7: -0.42 -1.66 -2.34; Zn 61: -2.89 -1.00 0.23; Ga 43: -1.89 1.13 -2.15; O 121: 1.47 -2.22 -1.59; O 86: 0.93 0.00 -3.11; In 12: 2.56 1.84 0.82; O 97: 3.21 -0.15 0.73; O 114: -2.34 -1.09 2.08; O 84: 0.89 3.01 1.49; O 102: -2.34 2.66 0.88; In 4: 1.33 2.05 -2.77; O 123: -1.04 -3.45 -1.17; Ga 31: -0.44 -3.78 0.56; O 105: 2.83 2.29 -1.28; O 159: -0.48 0.99 3.73", "nuclei": [{"nucleus": "²H of atom 168", "is": "a hydroxyl's H", "neighbours_(and_how_many_O_each_metal_has)": "nearest O at 0.977 and 1.98 Å; its O has Zn at 2.00 Å (4 O), In at 2.16 Å (5 O), In at 2.60 Å (6 O)", "C_Q_MHz": {"r²SCAN": 0.262, "LAK": 0.262, "HSE06": 0.264}, "η": {"r²SCAN": 0.06, "LAK": 0.06, "HSE06": 0.05}}, {"nucleus": "¹⁷O of atom 158", "is": "a hydroxyl's O", "neighbours_(and_how_many_O_each_metal_has)": "Zn at 2.00 Å (4 O), In at 2.16 Å (5 O), In at 2.60 Å (6 O); H at 0.977 Å", "from_the_defect_Å": 0.98, "in_the_perfect_film": "Zn at 1.92 Å (4 O), In at 2.07 Å (5 O), In at 2.20 Å (6 O)", "moved_from_there_Å": 0.34, "in_the_perfect_film_in_r²SCAN": {"C_Q_MHz": 3.86, "η": 0.77}, "C_Q_MHz": {"r²SCAN": -5.53, "LAK": -5.86, "HSE06": -5.55}, "η": {"r²SCAN": 0.57, "LAK": 0.49, "HSE06": 0.61}}, {"nucleus": "¹¹⁵In of atom 12", "is": "the most changed metal within 4 Å", "neighbours": "O at 2.05, 2.10, 2.14, 2.16, 2.41 and 2.60 Å; nearest metal Zn at 2.91 Å", "from_the_defect_Å": 3.26, "in_the_perfect_film": "O at 2.09, 2.13, 2.20, 2.20, 2.20 and 2.45 Å; nearest metal Zn at 2.92 Å", "moved_from_there_Å": 0.13, "in_the_perfect_film_in_r²SCAN": {"C_Q_MHz": 187, "η": 0.68}, "C_Q_MHz": {"r²SCAN": -140, "LAK": -140, "HSE06": -147}, "η": {"r²SCAN": 0.4, "LAK": 0.4, "HSE06": 0.42}}], "other_atoms_within_4_Å": {"columns": "the atom (and its neighbours), its distance from the defect in Å, C_Q in MHz in the perfect film in r²SCAN, the same here in r²SCAN, LAK and HSE06, and η here in r²SCAN", "rows": ["O 136 (InGaZn) 1.98 5.79 4.82 4.50 5.03 0.29", "Zn 58 (4 O) 2.33 -24.5 19.3 19.7 19.9 0.76", "In 3 (5 O) 2.53 -123 159 156 167 0.81", "O 93 (InGaZn) 2.66 5.11 5.43 5.07 5.64 0.37", "O 151 (InGaZn2) 2.79 -2.25 2.36 2.25 2.48 0.85", "Zn 67 (4 O) 2.83 27.4 26.4 27.0 26.8 0.73", "In 7 (5 O) 2.90 -232 -221 -219 -236 0.30", "Zn 61 (4 O) 3.07 -20.4 -20.6 -20.8 -21.2 0.60", "Ga 43 (4 O) 3.08 13.8 13.8 13.8 14.4 0.23", "O 121 (InGaZn2) 3.10 3.32 3.25 3.12 3.33 0.83", "O 86 (In2Zn2) 3.24 1.71 1.75 -1.56 1.93 0.93", "O 97 (InZn3) 3.30 -2.23 -2.64 -2.42 -2.84 0.63", "O 114 (In2Zn) 3.32 5.10 5.05 4.73 5.28 0.05", "O 84 (InGaZn2) 3.48 -2.18 -2.08 -1.95 -2.26 0.69", "O 102 (GaZn2) 3.65 5.30 4.85 4.50 5.05 0.86", "In 4 (5 O) 3.69 -172 190 189 200 0.85", "O 123 (InGa2) 3.79 3.71 3.84 3.54 4.06 0.66", "Ga 31 (4 O) 3.85 15.3 12.7 12.7 13.2 0.81", "O 105 (In2GaZn) 3.86 2.69 2.92 2.76 3.09 0.26", "O 159 (InGaZn2) 3.89 -2.38 -2.21 -2.07 -2.32 0.96"]}, "run_times": ["r²SCAN ground state, with core levels and field gradients, in VASP, 2 runs (168 to 169 atoms): 793 to 1,062 s each on 16 vCPUs (AMD EPYC).", "LAK ground state, with core levels and field gradients, in VASP (169 atoms): 595 s on 16 vCPUs (Intel Xeon).", "HSE06 ground state, with core levels and field gradients, in VASP (169 atoms): 3,294 s on 16 vCPUs (AMD EPYC)."]}